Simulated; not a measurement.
{"formula": "Ba2AgAuBi2", "space_group": "P-6m2", "property": "band gap", "method": {"name": "HSE06, without phonons or spin–orbit coupling, but for the values that name the coupling", "program": "dft", "known_error": "In our tests HSE06 closed several narrow gaps, of up to 0.3 eV, and an optical one of 0.75 eV. A zero can also be false where the real crystal has a lower symmetry."}, "notes": ["The change that spin–orbit coupling makes to the gap is from HSE06 made self-consistent with it.", "A gap that the coupling opens usually lies between inverted bands."], "values": {"band_gap_eV": 0.0, "band_gap_with_spin_orbit_eV": 0.08}, "structure": {"cell": {"a": 4.927, "c": 9.259}, "sites": [["Ba", "2g", 0, 0, 0.2513], ["Ag", "1c", "1/3", "2/3", 0], ["Au", "1f", "2/3", "1/3", 0.5], ["Bi", "1d", "1/3", "2/3", 0.5], ["Bi", "1e", "2/3", "1/3", 0]], "relaxed_in": "r²SCAN+rVV10", "starting_structure": "a calculated one from the Open Quantum Materials Database"}, "ground_state": {"method": "r²SCAN+rVV10", "program": "dft", "energy_above_hull_meV_per_atom": 1, "band_gap_eV": 0.0, "band_gap_with_spin_orbit_eV": 0.0, "magnetic_order": "none"}, "notes_on_the_results": {"notes": ["The valence and conduction bands overlap, by at least 0.49 eV.", "The remaining notes are on the crystal's structure and ground state.", "The crystal's relaxation began in space group P3m1 with 6 atoms in the primitive cell, and ended within 0.03 Å of the higher symmetry of space group P-6m2."]}, "run_times": {"this_property": ["HSE06 single point with band energies (6 atoms, 108 k-points, bands at 2 k-points): 32 s on 16 vCPUs (AMD EPYC).", "HSE06+SOC single point with band energies, 3 runs (6 atoms, 108 k-points): from 3.2 min (bands at 1 k-point) to 6.8 min (bands at 4 k-points) on 16 vCPUs (AMD EPYC), summing to 16 min.", "Together these used 4.4 vCPU-hours."]}}